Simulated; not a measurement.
{"formula": "PaO2I", "space_group": "Cmcm", "property": "electric field gradients and quadrupole couplings", "method": {"name": "r²SCAN+rVV10", "program": "dft", "known_error": "In our tests on 74 crystals, 83 quadrupole couplings of various elements lay typically 10% from the measured ones, and within 25% four times in five, though small ones can be far off."}, "notes": ["The gradients are for atoms at rest. Vzz is the tensor's principal value of largest size. A coupling is the size of eQVzz/h, for the isotope's tabulated quadrupole moment Q (Stone, IAEA, INDC(NDS)-0833, 2021). A site's number counts its element's sites in the structure's order. The gradients are calculated with harder PAW data than usual, which can change the gradients at elements other than Pa by about a tenth.", "Spin–orbit coupling is left out, which can move the gradients at and beside Pa and I. In our tests it moved some heavy elements' by next to nothing, and Bi's in Bi₂Se₃ by over half.", "The remaining notes are on the crystal's structure and ground state.", "Few compounds of Pa have been made, so a missing competing phase is likelier than usual.", "Where empty 5f levels set the gap, that in r²SCAN+rVV10 can be far narrower than a hybrid functional's, and we haven't tested it against measurement.", "With spin–orbit coupling a gap in r²SCAN+rVV10 is usually too narrow, so it needn't be nearer the real one than the gap without."], "caution": "Some of these results are doubtful; see the notes after them.", "structure": {"cell": {"a": 4.172, "b": 22.058, "c": 4.097}, "sites": [["Pa", "4c", 0, 0.0707, 0.25], ["O", "4c", 0, 0.5712, 0.25], ["O", "4c", 0, 0.9666, 0.25], ["I", "4c", 0, 0.8186, 0.25]], "relaxed_in": "r²SCAN+rVV10", "starting_structure": "a guess, made by putting other elements into another crystal's structure, and relaxing or resizing it with learned potentials"}, "values": {"sites": {"Pa": {"Vzz_1e21_V_per_m2": 34.4, "asymmetry": 0.41, "Vzz_axis": "along b (towards a neighbouring O)"}, "O1": {"Vzz_1e21_V_per_m2": 1.12, "asymmetry": 0.84, "isotope": "17O", "quadrupole_coupling_size_MHz": 0.696, "highest_NQR_line_MHz": 0.189}, "O2": {"Vzz_1e21_V_per_m2": -0.97, "asymmetry": 0.52, "isotope": "17O", "quadrupole_coupling_size_MHz": 0.601, "highest_NQR_line_MHz": 0.172}, "I": {"Vzz_1e21_V_per_m2": -18.5, "asymmetry": 0.07, "isotope": "127I", "quadrupole_coupling_size_MHz": 308, "highest_NQR_line_MHz": 92.4}}}, "ground_state": {"method": "r²SCAN+rVV10", "program": "dft", "energy_above_hull_meV_per_atom": 0, "magnetic_order": "none"}, "notes_on_the_results": {"notes": ["Where the asymmetry is near 1, Vzz's sign and axis say little."]}, "run_times": {"this_property": ["r²SCAN+rVV10 single point with electric field gradients (8 atoms, 243 k-points, 800 eV cutoff): 3.3 min on 4 vCPUs (Intel Xeon)."]}}